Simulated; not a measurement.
{"formula": "SmTaO4", "space_group": "P2/c", "property": "lattice thermal conductivity", "of": {"temperature_K": 600}, "method": {"name": "the phonons' Boltzmann equation with three-phonon, four-phonon and isotope scattering, and wave-like tunnelling between branches, on forces from r²SCAN", "program": "Our DFT code, phono3py 4.13 and FourPhonon 1.3, with our own scripts for the force constants", "known_error": "In our test of r²SCAN near 300 K on 44 crystals that are bonded in three dimensions, it lay typically 13% above single crystals' measured values and 50% above polycrystals', and one in ten was off by a factor of 2."}, "notes": ["The crystal is taken as perfectly ordered, and any mixing of its elements on one kind of site, as in a solid solution, would usually lower the conductivity, and greatly if their masses differ widely.", "The conductivity is a mean over directions, for the perfect lattice as it is at 0 K, whether or not that survives to this temperature.", "The force constants were fitted to the forces in 118 randomly displaced supercells, with Born charges found by perturbation theory in our DFT code with r²SCAN.", "The strongest bonds set the cubic forces' share, which says little of a loosely held atom.", "The carriers' medians are weighted by the heat that each mode carries, and that of the free path needn't be the product of the other two. These medians follow whichever modes still carry the heat, so more scattering can raise them.", "Branches are counted from the lowest at each wavevector.", "The phonons' mesh has 729 wavevectors, and a listed mode's share of the heat is that of all its equivalent wavevectors together. The modes nearest Γ also stand for the longer waves that the mesh misses, so their shares, and those of the lowest frequencies, depend on the mesh.", "Tunnelling between branches is in the conductivity, and is left out of the shares of the heat and of the medians.", "The 4f levels of Sm, which scatter phonons and hold heat in a real crystal, are left out.", "Wavevectors q are in the reciprocal axes of the conventional cell.", "Our tests of these vibrations against measurement had no crystal with a partly filled 4f shell in the core.", "The values leave out spin–orbit coupling.", "The remaining notes are on the crystal's structure and ground state.", "Sm is calculated as trivalent, with its 4f electrons held in the core, so their moment and levels are left out. Its PAW file is pslibrary's, regenerated with an added f projector that was set by agreement with VASP.", "Sm's empty 4f level may really lie below the conduction band, and narrow the gap.", "The gap in r²SCAN is usually too narrow, unless a real 4f level lies inside it.", "The ground state's values with spin–orbit coupling are our DFT code's without it, plus the changes that VASP finds in r²SCAN, since our DFT code can't add it with our PAW files that hold 4f electrons in the core."], "values": {"conductivity_W_per_m_K": 3.8, "conductivity_by_axis_W_per_m_K": {"a": 4.2, "b": 3.0, "c": 4.2}, "principal_conductivities_W_per_m_K": [3.0, 3.9, 4.5], "isotopically_pure_conductivity_W_per_m_K": 3.8, "conductivity_in_100_nm_grains_W_per_m_K": 3.0, "conductivity_by_axis_within_one_100_nm_grain_W_per_m_K": {"a": 3.3, "b": 2.5, "c": 3.3}, "frequency_below_which_heat_is_carried_in_100_nm_grains_cm-1": {"50%": 82, "90%": 421}, "percent_of_heat_by_the_lowest_three_branches_in_100_nm_grains": 62, "lattice_thermal_diffusivity_mm2_per_s": 1.3, "isochoric_heat_capacity_MJ_per_m3_K": 2.98, "heat_carriers": {"median_free_path_nm": 14, "median_speed_km_per_s": 2.8, "median_lifetime_ps": 4.5, "percent_of_heat_capacity_that_carries_half_the_heat": 1.1}, "frequency_below_which_heat_is_carried_cm-1": {"50%": 66, "90%": 356}, "percent_of_heat_by_frequency_cm-1": {"0 to 100": 69, "100 to 200": 16, "200 to 300": 3, "300 to 400": 3, "400 to 500": 3, "500 to 600": 2, "over 600": 4}, "percent_of_heat_by_branch": {"1": 19, "2": 27, "3": 24, "4": 2, "5": 3, "6": 2, "7 to 36": 23}, "modes_that_carry_the_most_heat": [{"branch": 3, "at": "q = (1/9, 0, 0)", "equivalent_wavevectors": 2, "frequency_cm-1": 43, "speed_km_per_s": 6.0, "lifetime_ps": 29, "percent_of_heat": 4.4}, {"branch": 3, "at": "q = (0, 0, 1/9)", "equivalent_wavevectors": 2, "frequency_cm-1": 41, "speed_km_per_s": 5.9, "lifetime_ps": 26, "percent_of_heat": 3.6}, {"branch": 3, "at": "q = (0, 1/9, 1/9)", "equivalent_wavevectors": 4, "frequency_cm-1": 52, "speed_km_per_s": 5.2, "lifetime_ps": 9.1, "percent_of_heat": 1.7}, {"branch": 3, "at": "q = (0, 1/9, 0)", "equivalent_wavevectors": 2, "frequency_cm-1": 33, "speed_km_per_s": 4.8, "lifetime_ps": 18, "percent_of_heat": 1.6}, {"branch": 2, "at": "q = (0, 1/9, 0)", "equivalent_wavevectors": 2, "frequency_cm-1": 21, "speed_km_per_s": 3.1, "lifetime_ps": 41, "percent_of_heat": 1.6}, {"branch": 2, "at": "q = (1/9, 0, −1/9)", "equivalent_wavevectors": 2, "frequency_cm-1": 29, "speed_km_per_s": 2.9, "lifetime_ps": 44, "percent_of_heat": 1.4}, {"branch": 2, "at": "q = (1/9, 1/9, 0)", "equivalent_wavevectors": 4, "frequency_cm-1": 30, "speed_km_per_s": 3.0, "lifetime_ps": 22, "percent_of_heat": 1.4}, {"branch": 1, "at": "q = (1/9, 1/9, 0)", "equivalent_wavevectors": 4, "frequency_cm-1": 28, "speed_km_per_s": 2.8, "lifetime_ps": 24, "percent_of_heat": 1.3}], "heat_capacity_weighted_anharmonic_linewidth_percent_of_frequency": 3.9, "cubic_forces_at_classical_thermal_displacements_percent_of_harmonic": 20, "four_phonon_percent_of_heat_carrying_phonons_scattering": 8, "tunnelling_percent_of_conductivity": 12}, "structure": {"cell": {"a": 5.195, "b": 5.54, "c": 5.388, "beta": 96.7}, "sites": [["Sm", "2e", 0, 0.2355, 0.25], ["Ta", "2f", 0.5, 0.6905, 0.25], ["O", "4g", 0.255, 0.089, 0.6063], ["O", "4g", 0.2721, 0.4383, 0.99]], "relaxed_in": "r²SCAN", "starting_structure": "a calculated one from the Materials Project"}, "ground_state": {"method": "r²SCAN", "program": "our DFT code", "energy_above_hull_meV_per_atom": 0, "magnetic_order_without_4f_moments": "none"}, "notes_on_the_results": {"notes": ["The direction of the lowest principal value lies along b.", "The conductivity would be 7% higher without four-phonon scattering, and unchanged in the relaxation-time approximation.", "Our own correction for the longest sound waves, which phono3py's mesh samples poorly, gives 12% of the conductivity.", "The grains' walls are taken to scatter every phonon. The conductivity in grains includes 0.47 W/(m K) of tunnelling, which was calculated again with the walls' scattering added to the modes' widths. The values by axis within one grain include tunnelling.", "Tunnelling isn't calculated again for the mean values without four-phonon scattering and with one isotope of each element, but is held at 0.47 W/(m K).", "By the fitted force constants, the lowest optical mode at Γ is 109 cm⁻¹, with 53% of its kinetic energy on Ta and 43% on Sm; and the lowest mode of the waves that double the cell, at q = (0, 1/2, 0), is 69 cm⁻¹, with 48% of its kinetic energy on Ta and 44% on Sm. A mode can be low because its atoms are heavy, so these shares needn't show which atom is held most loosely.", "A separate calculation of its harmonic spectrum, by frozen waves, found no imaginary mode at its own wavevectors."]}, "run_times": {"this_property": ["Drawing of randomly displaced supercells: 3 s on 4 vCPUs (AMD EPYC).", "Our DFT code, r²SCAN single point, 84 runs: from 13 s (36 atoms, 2×2×2 k-mesh) to 34 s (48 atoms, 2×2×2 k-mesh) on 4 vCPUs, summing to 31 min.", "Our DFT code, r²SCAN single point, 38 runs: from 9 s (60 atoms, 6 k-points) to 17 s (60 atoms, 2×2×2 k-mesh) on 16 vCPUs (AMD EPYC), summing to 7.7 min.", "Our DFT code, r²SCAN DFPT permittivity and Born charges with their ground state (12 atoms, 60 k-points, 96-point k-mesh for the field's response in a reduced basis, 192-point k-mesh for the sum of the electric susceptibility): 87 s on 16 vCPUs (AMD EPYC).", "phono3py and FourPhonon, phonon Boltzmann transport with three-phonon scattering and randomly sampled four-phonon processes, after a fit of force constants to given forces (12 atoms, 729 three-phonon q-points): 5.3 min on 16 vCPUs (AMD EPYC).", "Together these used 6.0 vCPU-hours."]}}